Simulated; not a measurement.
{"formula": "AuSn2Sb", "space_group": "R3m", "property": "band gap", "method": {"name": "HSE06, without phonons or spin–orbit coupling, but for the values that name the coupling", "program": "dft", "known_error": "In our tests HSE06 closed several narrow gaps, of up to 0.3 eV, and an optical one of 0.75 eV. A zero can also be false where the real crystal has a lower symmetry."}, "caution": "The crystal's structure or ground state is in some doubt; see the notes after the results.", "structure": {"cell": {"a": 4.169, "c": 20.653}, "sites": [["Au", "3a", 0, 0, 0], ["Sn", "3a", 0, 0, 0.4039], ["Sn", "3a", 0, 0, 0.5907], ["Sb", "3a", 0, 0, 0.8339]], "relaxed_in": "r²SCAN+rVV10", "starting_structure": "a calculated one from the Alexandria database"}, "values": {"band_gap_eV": 0.0, "band_gap_with_spin_orbit_eV": 0.0}, "ground_state": {"method": "r²SCAN+rVV10", "program": "dft", "energy_above_hull_meV_per_atom": 99, "band_gap_eV": 0.0, "band_gap_with_spin_orbit_eV": 0.0, "magnetic_order": "none"}, "notes_on_the_results": {"notes": ["When HSE06 is made self-consistent with spin–orbit coupling, there is still no gap.", "The remaining notes are on the crystal's structure and ground state.", "Another structure of this formula, one from Alexandria in space group R-3m, lies 59 meV per atom below the crystal."]}, "run_times": {"this_property": ["HSE06 single point with band energies (4 atoms, 196 k-points, bands at 6 k-points): 25 s on 16 vCPUs (AMD EPYC).", "r²SCAN+SOC single point with band energies (4 atoms, 256 k-points, with a search for the band edges over many further k-points): 7 s on 16 vCPUs (AMD EPYC).", "HSE06+SOC single point with band energies (4 atoms, 196 k-points, bands at 4 k-points): 4.1 min on 16 vCPUs (AMD EPYC).", "r²SCAN single point, 2 runs (4 atoms): 4 s (108 k-points) and 17 s (2,048 k-points) on 4 vCPUs (AMD EPYC).", "r²SCAN single point with band energies (4 atoms, 500 k-points, bands at 213 k-points): 13 s on 4 vCPUs (AMD EPYC).", "Together these used 76 vCPU-minutes."]}}